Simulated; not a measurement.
{"formula": "NaClO3", "space_group": "P2_13", "property": "relaxed structure and ground state", "method": {"name": "revPBE+D3", "program": "dft", "in_general": "The crystal is relaxed with density functional theory in a plane-wave PAW code, using revPBE+D3, with spin. That is revPBE, a GGA functional, with the D3(BJ) correction for dispersion forces. DFT starts from a learned potential's guess (PET-MAD or PET-OMat) where that lies near the starting structure, and from the starting structure too where the guess goes far. A few collinear magnetic orders are tried wherever a moment survives, and the relaxation keeps the starting symmetry unless such an order lowers it. All this is at 0 K, for perfectly ordered crystals, without zero-point energy, spin–orbit coupling or a Hubbard U."}, "structure": {"cell": {"a": 6.629}, "sites": [["Na", "4a", 0.068, 0.068, 0.068], ["Cl", "4a", 0.4165, 0.4165, 0.4165], ["O", "12b", -0.0001, 0.1983, 0.4044]], "relaxed_in": "revPBE+D3", "starting_structure": "a measured one from the Crystallography Open Database", "before_relaxation": {"space_group": "P2_13", "cell": {"a": 6.57}, "sites": [["Na", "4a", 0.064, 0.064, 0.064], ["Cl", "4a", 0.417, 0.417, 0.417], ["O", "12b", 0, 0.197, 0.408]]}}, "values": {"volume_Å3_per_atom": 14.56, "density_g_per_cm3": 2.43, "formation_energy_eV_per_atom": -0.688, "band_gap_eV": 5.62, "least_direct_gap_eV": 5.62, "magnetic_order": "none"}, "measured": ["Measured at an unlisted temperature: a = 6.570 Å (Zeitschrift für Kristallographie 71, 517, 1929; COD 1010216). Cells that old were often given in kX units, and so may be 0.2% too short. The relaxed volume is 2.7% larger. In the measured cell, the relaxed fractional coordinates put every atom within 0.05 Å of its measured place."], "notes_on_the_results": {"notes": ["Relaxed NaClO₃: space group P2_13, 20 atoms in the primitive cell, 14.56 Å³ per atom, 2.43 g/cm³", "Neighbours: Na has 6 O (3 at 2.43 and 3 at 2.50 Å) [NaO₆ octahedron, angles 85 to 104°]. Cl has 3 O at 1.51 Å. O has 1 Cl at 1.51 Å and 2 Na at 2.43 and 2.50 Å.", "Formation energy: −0.688 eV per atom, from bcc Na (space group Im-3m), Cl₂ molecules and O₂ molecules.", "Magnetism: no moments survive from a start with parallel spins.", "Band gap (revPBE+D3): 5.62 eV, direct, at a point near k = (0.4, 0, 0). Here k is in the reciprocal axes of the conventional cell."]}, "run_times": {"this_calculation": ["revPBE+D3 single point, 2 runs (20 atoms): 5 s (128 k-points) and 8 s (32 k-points, spin-polarised) on 4 vCPUs (AMD EPYC).", "revPBE+D3 relaxation (20 atoms, 32 k-points, 5 steps): 13 s on 4 vCPUs (AMD EPYC).", "revPBE+D3 single point with band energies, 2 runs (20 atoms, 32 k-points): 9 s (bands at 13 k-points) and 15 s (bands at 33 k-points) on 4 vCPUs (AMD EPYC).", "s-dftd3, D3 dispersion energies at several volumes (20 atoms): 1 s on 4 vCPUs (Intel Xeon).", "Together these used 3.4 vCPU-minutes."]}}